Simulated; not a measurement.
{"series": "A free film of monoclinic (P2₁/c) HfO2 with (111) faces, 3 layers of cations thick, at its crystal's own lattice, with both faces ended alike", "what_changes": "the ending", "about": "These values are gathered from the members' own records, and the series may have further members that aren't given here. A pair of members is compared in the methods that have both. The methods disagree on it if two put it in opposite orders, each by more than any stated margin, and it's otherwise too close to tell if one is within that margin. Signs are counted likewise. A percentage is null where the mean size is within the margin. Agreement between methods doesn't show that they're right.", "quantities": [{"quantity": "the film's gap, in eV", "methods_and_checks": [{"for": ["bare"], "about": "Single points, in VASP unless another code is named, on r²SCAN+rVV10 structures that the learned potential PET-MAD searched, at 0 K with static nuclei. One-shot HSE06 is HSE06's energy and levels on r²SCAN+rVV10's orbitals, without self-consistency. The crystals' ionisation energies in HSE06, one-shot or self-consistent, against 9 from photoemission on oxides and GaN: 7% off on average (our mark is 10%), and 3 are too large in size; the changes between them are 71% off (mark 50%), and 24 of 27 go the right way. This missed our marks. A search with twice the effort, from another seed, found a lower form, by over 0.02 J/m², in 0 of 40 bare films that keep their phase. The largest gain was 0.00 J/m², or 0% of their mean surface energy. The records give the forms so found, but a film with no such start may have missed as much. One-shot gaps are wider than self-consistent ones by 10% in TiO2, 32% in CeO2, and within 5% of them in our other compounds that had both."}, {"for": ["4 × (H2O taken up) on each face"], "about": "Single points, in VASP unless another code is named, on r²SCAN+rVV10 structures that the learned potential PET-MAD searched, at 0 K with static nuclei. One-shot HSE06 is HSE06's energy and levels on r²SCAN+rVV10's orbitals, without self-consistency. The crystals' ionisation energies in HSE06, one-shot or self-consistent, against 9 from photoemission on oxides and GaN: 7% off on average (our mark is 10%), and 3 are too large in size; the changes between them are 71% off (mark 50%), and 24 of 27 go the right way. This missed our marks. A search with twice the effort, from another seed, found a lower form, by over 0.02 J/m², in 3 of 34 films with an ending or moved ions that keep their phase. The largest gain was 0.09 J/m², or 8% of their mean surface energy. The records give the forms so found, but a film with no such start may have missed as much. With hydrogen on the faces, the levels depend on which of several nearly tied arrangements is lowest. In 33 of our first 94 watered films with several forms, those within 0.1 eV of each other differed by over 0.5 eV in the vacuum's step, and by up to 1.9 eV, or 30% of an ionisation energy. One-shot gaps are wider than self-consistent ones by 10% in TiO2, 32% in CeO2, and within 5% of them in our other compounds that had both."}, {"for": ["4 × (O replaced by 2 F) on each face"], "about": "Single points, in VASP unless another code is named, on r²SCAN+rVV10 structures that the learned potential PET-MAD searched, at 0 K with static nuclei. One-shot HSE06 is HSE06's energy and levels on r²SCAN+rVV10's orbitals, without self-consistency. The crystals' ionisation energies in HSE06, one-shot or self-consistent, against 9 from photoemission on oxides and GaN: 7% off on average (our mark is 10%), and 3 are too large in size; the changes between them are 71% off (mark 50%), and 24 of 27 go the right way. This missed our marks. A search with twice the effort, from another seed, found a lower form, by over 0.02 J/m², in 3 of 34 films with an ending or moved ions that keep their phase. The largest gain was 0.09 J/m², or 8% of their mean surface energy. The records give the forms so found, but a film with no such start may have missed as much. One-shot gaps are wider than self-consistent ones by 10% in TiO2, 32% in CeO2, and within 5% of them in our other compounds that had both."}], "members": [{"member": "bare", "r²SCAN+rVV10": 4.55, "one-shot HSE06": 5.76, "HSE06": 5.64}, {"member": "4 × (H2O taken up) on each face", "r²SCAN+rVV10": 4.94, "one-shot HSE06": 6.17, "HSE06": 6.04}, {"member": "4 × (O replaced by 2 F) on each face", "note": "It was cut through a plane of cations, which left at least one face grooved or stepped, with its outer plane only partly filled. Its layers here are equal groups of cations in order of their heights as cut, and one may span two planes. It's so thin that our marks say little about its phase. It lies on another cut of the crystal than the one that breaks the fewest bonds, on which it ended higher or left its phase. Like films may lie on either cut, and a difference between them can be mainly due to that. The bare film that its change counts from lies on another cut of the crystal, so that change includes rearranging the film from one cut to the other. Its cut leaves two unlike faces.", "r²SCAN+rVV10": 5.34, "one-shot HSE06": 6.61, "HSE06": 6.51}], "agreement": {"margin": 0.05, "all methods": {"on_each_member's_sign": {"agree": 3, "disagree": 0}, "on_each_pair's_order": {"agree": 3, "disagree": 0}}, "one-shot HSE06 against r²SCAN+rVV10": {"on_each_member's_sign": {"agree": 3, "disagree": 0}, "on_each_pair's_order": {"agree": 3, "disagree": 0}, "mean_difference": 1.24, "mean_absolute_difference_as_percent_of_the_mean_size": 25.0, "mean_absolute_difference_in_changes_between_members_as_percent_of_their_mean_size": 7.6}, "HSE06 against r²SCAN+rVV10": {"on_each_member's_sign": {"agree": 3, "disagree": 0}, "on_each_pair's_order": {"agree": 3, "disagree": 0}, "mean_difference": 1.12, "mean_absolute_difference_as_percent_of_the_mean_size": 22.7, "mean_absolute_difference_in_changes_between_members_as_percent_of_their_mean_size": 10.1}}}, {"quantity": "the crystal's ionisation energy through the film's faces, as their mean, in eV", "methods_and_checks": [{"for": ["bare"], "about": "Single points, in VASP unless another code is named, on r²SCAN+rVV10 structures that the learned potential PET-MAD searched, at 0 K with static nuclei. One-shot HSE06 is HSE06's energy and levels on r²SCAN+rVV10's orbitals, without self-consistency. The crystals' ionisation energies in HSE06, one-shot or self-consistent, against 9 from photoemission on oxides and GaN: 7% off on average (our mark is 10%), and 3 are too large in size; the changes between them are 71% off (mark 50%), and 24 of 27 go the right way. This missed our marks. A search with twice the effort, from another seed, found a lower form, by over 0.02 J/m², in 0 of 40 bare films that keep their phase. The largest gain was 0.00 J/m², or 0% of their mean surface energy. The records give the forms so found, but a film with no such start may have missed as much. One-shot gaps are wider than self-consistent ones by 10% in TiO2, 32% in CeO2, and within 5% of them in our other compounds that had both."}, {"for": ["4 × (H2O taken up) on each face"], "about": "Single points, in VASP unless another code is named, on r²SCAN+rVV10 structures that the learned potential PET-MAD searched, at 0 K with static nuclei. One-shot HSE06 is HSE06's energy and levels on r²SCAN+rVV10's orbitals, without self-consistency. The crystals' ionisation energies in HSE06, one-shot or self-consistent, against 9 from photoemission on oxides and GaN: 7% off on average (our mark is 10%), and 3 are too large in size; the changes between them are 71% off (mark 50%), and 24 of 27 go the right way. This missed our marks. A search with twice the effort, from another seed, found a lower form, by over 0.02 J/m², in 3 of 34 films with an ending or moved ions that keep their phase. The largest gain was 0.09 J/m², or 8% of their mean surface energy. The records give the forms so found, but a film with no such start may have missed as much. With hydrogen on the faces, the levels depend on which of several nearly tied arrangements is lowest. In 33 of our first 94 watered films with several forms, those within 0.1 eV of each other differed by over 0.5 eV in the vacuum's step, and by up to 1.9 eV, or 30% of an ionisation energy. One-shot gaps are wider than self-consistent ones by 10% in TiO2, 32% in CeO2, and within 5% of them in our other compounds that had both."}, {"for": ["4 × (O replaced by 2 F) on each face"], "about": "Single points, in VASP unless another code is named, on r²SCAN+rVV10 structures that the learned potential PET-MAD searched, at 0 K with static nuclei. One-shot HSE06 is HSE06's energy and levels on r²SCAN+rVV10's orbitals, without self-consistency. The crystals' ionisation energies in HSE06, one-shot or self-consistent, against 9 from photoemission on oxides and GaN: 7% off on average (our mark is 10%), and 3 are too large in size; the changes between them are 71% off (mark 50%), and 24 of 27 go the right way. This missed our marks. A search with twice the effort, from another seed, found a lower form, by over 0.02 J/m², in 3 of 34 films with an ending or moved ions that keep their phase. The largest gain was 0.09 J/m², or 8% of their mean surface energy. The records give the forms so found, but a film with no such start may have missed as much. One-shot gaps are wider than self-consistent ones by 10% in TiO2, 32% in CeO2, and within 5% of them in our other compounds that had both."}], "members": [{"member": "bare", "r²SCAN+rVV10": 7.37, "one-shot HSE06": 8.11, "HSE06": 8.07}, {"member": "4 × (H2O taken up) on each face", "r²SCAN+rVV10": 6.28, "one-shot HSE06": 7.02, "HSE06": 7.0}, {"member": "4 × (O replaced by 2 F) on each face", "note": "It was cut through a plane of cations, which left at least one face grooved or stepped, with its outer plane only partly filled. Its layers here are equal groups of cations in order of their heights as cut, and one may span two planes. It's so thin that our marks say little about its phase. It lies on another cut of the crystal than the one that breaks the fewest bonds, on which it ended higher or left its phase. Like films may lie on either cut, and a difference between them can be mainly due to that. The bare film that its change counts from lies on another cut of the crystal, so that change includes rearranging the film from one cut to the other. Its cut leaves two unlike faces.", "r²SCAN+rVV10": 9.05, "one-shot HSE06": 9.78, "HSE06": 9.89}], "agreement": {"margin": 0.05, "all methods": {"on_each_member's_sign": {"agree": 3, "disagree": 0}, "on_each_pair's_order": {"agree": 3, "disagree": 0}}, "one-shot HSE06 against r²SCAN+rVV10": {"on_each_member's_sign": {"agree": 3, "disagree": 0}, "on_each_pair's_order": {"agree": 3, "disagree": 0}, "mean_difference": 0.737, "mean_absolute_difference_as_percent_of_the_mean_size": 9.7, "mean_absolute_difference_in_changes_between_members_as_percent_of_their_mean_size": 0.4}, "HSE06 against r²SCAN+rVV10": {"on_each_member's_sign": {"agree": 3, "disagree": 0}, "on_each_pair's_order": {"agree": 3, "disagree": 0}, "mean_difference": 0.753, "mean_absolute_difference_as_percent_of_the_mean_size": 10.0, "mean_absolute_difference_in_changes_between_members_as_percent_of_their_mean_size": 5.1}}}, {"quantity": "the mean surface stress, in N/m", "methods_and_checks": [{"for": ["bare"], "about": "Single points, in VASP unless another code is named, on r²SCAN+rVV10 structures that the learned potential PET-MAD searched, at 0 K with static nuclei. One-shot HSE06 is HSE06's energy and levels on r²SCAN+rVV10's orbitals, without self-consistency. It hasn't been checked against measurements. A search with twice the effort, from another seed, found a lower form, by over 0.02 J/m², in 0 of 40 bare films that keep their phase. The largest gain was 0.00 J/m², or 0% of their mean surface energy. The records give the forms so found, but a film with no such start may have missed as much."}, {"for": ["4 × (H2O taken up) on each face", "4 × (O replaced by 2 F) on each face"], "about": "Single points, in VASP unless another code is named, on r²SCAN+rVV10 structures that the learned potential PET-MAD searched, at 0 K with static nuclei. One-shot HSE06 is HSE06's energy and levels on r²SCAN+rVV10's orbitals, without self-consistency. It hasn't been checked against measurements. A search with twice the effort, from another seed, found a lower form, by over 0.02 J/m², in 3 of 34 films with an ending or moved ions that keep their phase. The largest gain was 0.09 J/m², or 8% of their mean surface energy. The records give the forms so found, but a film with no such start may have missed as much."}], "members": [{"member": "bare", "r²SCAN+rVV10": 3.53}, {"member": "4 × (H2O taken up) on each face", "r²SCAN+rVV10": 0.31}, {"member": "4 × (O replaced by 2 F) on each face", "note": "It was cut through a plane of cations, which left at least one face grooved or stepped, with its outer plane only partly filled. Its layers here are equal groups of cations in order of their heights as cut, and one may span two planes. It's so thin that our marks say little about its phase. It lies on another cut of the crystal than the one that breaks the fewest bonds, on which it ended higher or left its phase. Like films may lie on either cut, and a difference between them can be mainly due to that. The bare film that its change counts from lies on another cut of the crystal, so that change includes rearranging the film from one cut to the other. Its cut leaves two unlike faces.", "r²SCAN+rVV10": 0.01}]}]}